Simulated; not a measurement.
{"subject": "A step of wet etching: the Si–O bond of Si(NH₂)(OH)₂–OSiH₃, attacked in water by H₃PO₄ with H₃O⁺, with 3 further water molecules", "context": "The cluster is a free molecule that stands for one site of silicon oxynitride, with no lattice to hold it. The etchant is met in hot phosphoric acid. Clusters and etchants are crossed systematically, so this needn't be a workable etch, and one step's rate isn't a film's etch rate.", "cluster_smiles": "N[Si:1](O)(O)[O:2][SiH3]", "etchant_smiles": "[OH:3]P(O)(O)=O.[OH3+]", "numbered_atoms": "1 is the centre, 2 leaves it, and 3 or an atom like it attacks. Protons on N, O, S and halogens are free to move, so the names are of the starting forms.", "total_charge": 1, "method": {"search": "A learned potential (OrbMol-v2), with a correction for the solvent that we fitted to DFT, searched at random for the complexes, intermediates and saddles, with protons passing directly or by way of the other molecules. It kept only paths on which the named etchant breaks the named bond, though a water may bind the centre too, and which leave the cluster's other bonds whole. So an attack by another of the molecules, on another bond or on a capping group may be faster. Most of that search ran on a quicker network that we taught to copy the potential, which then refined the lowest. All structures are closed shells, so no path by way of radicals, or of the solid's own electrons and holes, was searched.", "structures_and_vibrations": "B3LYP-D4 in PySCF, in a C-PCM continuum of water with SMD's radii (but at least 2 Å for metals), then converged the lowest candidates, followed each saddle downhill to both its ends by relaxations in short steps, and gave the vibrations, by differences of its forces. Its basis is def2-SVP on H to F, and def2-TZVP on heavier atoms without the main groups' f functions, with diffuse functions on N, chalcogens and halogens. Every structure, vibration and energy here is from DFT or beyond. ", "energies": "Final energies are single points by PySCF, in the def2-TZVPD basis with density fitting, in SMD's continuum of water at 25 °C, with SMD18's radii for Br and I and at least 2 Å for each metal. Elements past Kr have def2's scalar-relativistic core potentials, and there is no other relativity, no spin–orbit coupling and no counterpoise correction. The second continuum is C-PCM, with 1.2 times the van der Waals radii (1.32 Å for H, and at least 2.4 Å for metals) and no surface tensions. The values in a vacuum are on the same structures. There most ions with two or more negative charges don't bind their last electrons, which only the basis holds in. CCSD(T) is a composite estimate of its basis limit in a vacuum, with ωB97M-V's solvation energy added: Hartree–Fock in quadruple zeta, MP2's correlation extrapolated from triple and quadruple zeta (both by PySCF), and Psi4's DLPNO-CCSD(T) less its local MP2 in triple zeta, with its normal cut-offs, but for a tight one on pairs and looser ones on triples. The bases are jun-cc-pV(n+d)Z for H, B to F and Al to Cl, cc-pwCVnZ for the d block, and aug-cc-pwCVnZ less its highest diffuse shell for the heavier p block, with core potentials from Cu on. The d block's outer cores and the heavier p block's d shells are correlated, and other cores are frozen. On 14 small reactions of ours, the local approximation was 0.014 eV (0.6% of their mean size) from canonical CCSD(T) on average, and at most 0.04 eV (3%), and bound every complex a little too weakly.", "charges_and_bond_orders": "Charges, Wiberg's bond orders (both in intrinsic atomic orbitals) and frontier levels are ωB97M-V's in SMD. Atoms are numbered by their lines in that point's own structure, and angles are in degrees.", "free_energies": "A free energy adds to each method's energy the zero-point and thermal terms of a rigid rotor and harmonic oscillator, with Grimme's free-rotor entropy for soft modes, at 1 mol/L. Each state is the lowest arrangement that was found for it, with no symmetry number or entropy of conformers, so values are for one bond. Changes of conformer and of hydrogen bonds, the moves of protons away from an intermediate's centre or within the reactants' and products' complexes, and a metal's uptake of water are all taken to be fast.", "barriers_and_rates": "The barrier is the largest rise in free energy along the path, from the separate reactants, their complex, or any intermediate that is reached before that rise's top. B3LYP-D4, with estimated thermal terms, judges which minima off the path are so reached. But where such a minimum seemed deep enough to raise the barrier, and its way in lay within about 30 kJ/mol of that top, ωB97M-V at 25 °C settles it for all methods. Every method's barrier is along the path that is lowest by ωB97M-V, which needn't be its own lowest. Rates are Eyring's, with no tunnelling or recrossing. The continuum is that of pure water at 25 °C at every temperature, which is a rough stand-in for a hot or concentrated bath, and its own entropy is counted in the energy. Bringing molecules together costs a gas's entropy here, so a barrier from the separate reactants probably grows too fast with temperature, by roughly 15 kJ/mol in 100 K, and these rates give no reliable activation energy."}, "known_errors": "These calculations missed their check against measurements, in every method. On 31 measured rates of molecules in water, ωB97M-V's barriers are 13 kJ/mol (17%) off on average, which is over a hundredfold in rate. It orders 49 of 53 clearly different pairs of molecules' rates rightly, but its differences are about as far off as the measured ones are large. Against 19 etch rates of Si, Ge and their compounds, each taken as one site's barrier, it's 27 kJ/mol (30%) off, and orders only 16 of 21 clear pairs rightly, so it doesn't predict selectivities. Its 22 activation energies are 30 kJ/mol (51%) too low on average. No molecule tested an oxidation, fluoride's attack on Si, or any bond of Si or Ge but Si–O, and nothing tested HfO₂, ZrO₂, a low-k film or any III–V compound but AlN. For Si–O bonds, ωB97M-V's barriers are 13 kJ/mol (19%) too high on average for four methylsiloxanes with H₃O⁺ and OH⁻, but 30 (30%) too low against six etch rates of silica. In our own tests, three new searches in place of the one, with an earlier and less thorough way of following them up, moved 102 barriers by 4 kJ/mol (6%) on average, 13 of them by over 10, and by at most 26. Converging and vibrating the structures again in a triple-zeta basis on every atom moved 21 smaller cases' barriers by 1.2 kJ/mol (1.4%) on average, and by at most 4. The forces leave out the grid's response. Adding it, on a finer grid, moved 34 structures' free energies by 0.3 kJ/mol on average (0.4% of a typical barrier), and by at most 3.", "separate_reactants": {"about": "The zero of every level is the cluster alone at 1 mol/L, and the etchant together with its waters at 1 mol/L, each in the continuum. That leaves out the coming together of H₃PO₄ and H₃O⁺ from a dilute bath, whose free energy is +10 kJ/mol by ωB97M-V at 1 mol/L, from three waters round each. The etchant's waters are arranged as in a further search, for forms with fewer hydrogen bonds, whose softer vibrations lower the free energy. ", "cluster": {"centre": "Si2", "centre's_charge": 1.91, "centre's_neighbours": [{"atoms": "Si2–O5", "group": "O(Si), which leaves", "length_ang": 1.635, "bond_order": 0.7, "charge": -1.03, "hydrogen_bonds_accepted": 0}, {"atoms": "Si2–N1", "group": "NH₂", "length_ang": 1.692, "bond_order": 0.83, "charge": -1.07, "hydrogen_bonds_accepted": 0, "angle_from_the_leaving_atom": 117}, {"atoms": "Si2–O3", "group": "OH", "length_ang": 1.646, "bond_order": 0.73, "charge": -0.92, "hydrogen_bonds_accepted": 0, "angle_from_the_leaving_atom": 103}, {"atoms": "Si2–O4", "group": "OH", "length_ang": 1.642, "bond_order": 0.74, "charge": -0.92, "hydrogen_bonds_accepted": 0, "angle_from_the_leaving_atom": 107}], "highest_filled_eV": -10.074, "lowest_empty_eV": 0.682}, "etchant_with_its_waters": {"molecules": "H₄PO₄⁺ + 4 H₂O", "highest_filled_eV": -12.009, "imaginary_modes_counted_as_real_per_cm": ["22i"]}}, "mechanism": "associative: the centre takes a new group, and the bond breaks afterwards", "lowest_path_found": [{"point": "the reactants' complex", "molecules": "Si₂H₈NO₃⁺ + H₂PO₄⁻ + H₃O⁺ + 3 H₂O", "free_energy_at_25_C_kJ_per_mol": {"ωB97M-V": -1.6, "PBE0-D3(BJ)": -15.8, "r²SCAN-D4": -15.2, "LC-ωPBE-D3(BJ)": -2.6, "ωB97M-V in C-PCM": 7.5}, "energy_without_thermal_terms_by_ωB97M-V_kJ_per_mol": -107.1, "centre": "Si2", "centre's_charge": 1.95, "centre's_neighbours": [{"atoms": "Si2–O5", "group": "O(Si), which leaves", "length_ang": 1.596, "bond_order": 0.79, "charge": -1.01, "hydrogen_bonds_accepted": 0}, {"atoms": "Si2–N1", "group": "NH₃", "length_ang": 1.824, "bond_order": 0.54, "charge": -0.81, "hydrogen_bonds_accepted": 0, "angle_from_the_leaving_atom": 105}, {"atoms": "Si2–O3", "group": "OH", "length_ang": 1.62, "bond_order": 0.78, "charge": -0.9, "hydrogen_bonds_accepted": 1, "angle_from_the_leaving_atom": 113}, {"atoms": "Si2–O4", "group": "OH", "length_ang": 1.607, "bond_order": 0.83, "charge": -0.92, "hydrogen_bonds_accepted": 0, "angle_from_the_leaving_atom": 112}]}, {"point": "saddle 1", "what": "Between the two ends of its descents, Si2–O15 forms.", "unstable_mode_per_cm": "79i", "that_mode_mostly_changes": ["Si2–O15"], "free_energy_at_25_C_kJ_per_mol": {"ωB97M-V": 24.2, "PBE0-D3(BJ)": 21.4, "r²SCAN-D4": 19.0, "LC-ωPBE-D3(BJ)": 26.7, "ωB97M-V in C-PCM": 27.9}, "energy_without_thermal_terms_by_ωB97M-V_kJ_per_mol": -73.0, "centre": "Si2", "centre's_charge": 1.93, "centre's_neighbours": [{"atoms": "Si2–O5", "group": "O(Si), which leaves", "length_ang": 1.629, "bond_order": 0.72, "charge": -1.0, "hydrogen_bonds_accepted": 1}, {"atoms": "Si2–N1", "group": "NH₃", "length_ang": 1.829, "bond_order": 0.56, "charge": -0.79, "hydrogen_bonds_accepted": 0, "angle_from_the_leaving_atom": 105}, {"atoms": "Si2–O3", "group": "OH", "length_ang": 1.616, "bond_order": 0.81, "charge": -0.89, "hydrogen_bonds_accepted": 0, "angle_from_the_leaving_atom": 114}, {"atoms": "Si2–O4", "group": "OH", "length_ang": 1.598, "bond_order": 0.85, "charge": -0.9, "hydrogen_bonds_accepted": 1, "angle_from_the_leaving_atom": 113}, {"atoms": "Si2–O15", "group": "OH₂", "length_ang": 3.025, "bond_order": 0.04, "charge": -0.8, "hydrogen_bonds_accepted": 1, "angle_from_the_leaving_atom": 80}]}, {"point": "intermediate 1", "what": "an adduct", "molecules": "Si₂H₁₀NO₄⁺ + H₃PO₄ + 3 H₂O", "free_energy_at_25_C_kJ_per_mol": {"ωB97M-V": 4.6, "PBE0-D3(BJ)": 1.7, "r²SCAN-D4": -1.6, "LC-ωPBE-D3(BJ)": 3.4, "ωB97M-V in C-PCM": 10.3}, "energy_without_thermal_terms_by_ωB97M-V_kJ_per_mol": -101.8, "centre": "Si2", "centre's_charge": 1.87, "centre's_neighbours": [{"atoms": "Si2–O5", "group": "O(Si), which leaves", "length_ang": 1.663, "bond_order": 0.65, "charge": -1.0, "hydrogen_bonds_accepted": 1}, {"atoms": "Si2–N1", "group": "NH₃", "length_ang": 1.913, "bond_order": 0.47, "charge": -0.76, "hydrogen_bonds_accepted": 0, "angle_from_the_leaving_atom": 91}, {"atoms": "Si2–O3", "group": "OH", "length_ang": 1.644, "bond_order": 0.76, "charge": -0.9, "hydrogen_bonds_accepted": 0, "angle_from_the_leaving_atom": 120}, {"atoms": "Si2–O4", "group": "OH", "length_ang": 1.638, "bond_order": 0.77, "charge": -0.89, "hydrogen_bonds_accepted": 1, "angle_from_the_leaving_atom": 117}, {"atoms": "Si2–O15", "group": "OH₂", "length_ang": 1.928, "bond_order": 0.39, "charge": -0.69, "hydrogen_bonds_accepted": 0, "angle_from_the_leaving_atom": 87}]}, {"point": "saddle 2", "what": "Between the two ends of its descents, Si2–O7 forms.", "unstable_mode_per_cm": "92i", "that_mode_mostly_changes": ["Si2–O7"], "free_energy_at_25_C_kJ_per_mol": {"ωB97M-V": 42.0, "PBE0-D3(BJ)": 43.1, "r²SCAN-D4": 38.3, "LC-ωPBE-D3(BJ)": 41.7, "ωB97M-V in C-PCM": 42.9}, "energy_without_thermal_terms_by_ωB97M-V_kJ_per_mol": -57.6, "centre": "Si2", "centre's_charge": 1.83, "centre's_neighbours": [{"atoms": "Si2–O5", "group": "O(Si), which leaves", "length_ang": 1.663, "bond_order": 0.66, "charge": -1.03, "hydrogen_bonds_accepted": 0}, {"atoms": "Si2–N1", "group": "NH₃", "length_ang": 1.916, "bond_order": 0.49, "charge": -0.75, "hydrogen_bonds_accepted": 0, "angle_from_the_leaving_atom": 94}, {"atoms": "Si2–O3", "group": "OH", "length_ang": 1.724, "bond_order": 0.6, "charge": -0.85, "hydrogen_bonds_accepted": 1, "angle_from_the_leaving_atom": 101}, {"atoms": "Si2–O4", "group": "OH₂", "length_ang": 1.848, "bond_order": 0.46, "charge": -0.71, "hydrogen_bonds_accepted": 0, "angle_from_the_leaving_atom": 93}, {"atoms": "Si2–O7", "group": "O(P)", "length_ang": 2.385, "bond_order": 0.18, "charge": -1.0, "hydrogen_bonds_accepted": 1, "angle_from_the_leaving_atom": 169}, {"atoms": "Si2–O15", "group": "OH", "length_ang": 1.696, "bond_order": 0.67, "charge": -0.86, "hydrogen_bonds_accepted": 1, "angle_from_the_leaving_atom": 105}]}, {"point": "intermediate 2", "what": "an adduct", "molecules": "Si₂H₁₂PNO₈ + H₃O⁺ + 2 H₂O", "free_energy_at_25_C_kJ_per_mol": {"ωB97M-V": 6.1, "PBE0-D3(BJ)": 4.3, "r²SCAN-D4": -0.9, "LC-ωPBE-D3(BJ)": 0.7, "ωB97M-V in C-PCM": 13.4}, "energy_without_thermal_terms_by_ωB97M-V_kJ_per_mol": -97.3, "centre": "Si2", "centre's_charge": 1.82, "centre's_neighbours": [{"atoms": "Si2–O5", "group": "O(Si), which leaves", "length_ang": 1.706, "bond_order": 0.61, "charge": -1.04, "hydrogen_bonds_accepted": 0}, {"atoms": "Si2–N1", "group": "NH₃", "length_ang": 1.946, "bond_order": 0.46, "charge": -0.76, "hydrogen_bonds_accepted": 0, "angle_from_the_leaving_atom": 88}, {"atoms": "Si2–O3", "group": "OH", "length_ang": 1.734, "bond_order": 0.59, "charge": -0.88, "hydrogen_bonds_accepted": 1, "angle_from_the_leaving_atom": 173}, {"atoms": "Si2–O4", "group": "OH₂", "length_ang": 1.935, "bond_order": 0.38, "charge": -0.68, "hydrogen_bonds_accepted": 0, "angle_from_the_leaving_atom": 87}, {"atoms": "Si2–O7", "group": "O(P)", "length_ang": 1.78, "bond_order": 0.51, "charge": -0.96, "hydrogen_bonds_accepted": 0, "angle_from_the_leaving_atom": 90}, {"atoms": "Si2–O15", "group": "OH", "length_ang": 1.761, "bond_order": 0.54, "charge": -0.81, "hydrogen_bonds_accepted": 1, "angle_from_the_leaving_atom": 95}], "imaginary_modes_counted_as_real_per_cm": ["34i"]}, {"point": "saddle 3", "what": "Between the two ends of its descents, H27 moves from O12 to O15.", "unstable_mode_per_cm": "270i", "that_mode_mostly_changes": ["O15–H27", "O12–H27"], "free_energy_at_25_C_kJ_per_mol": {"ωB97M-V": 6.4, "PBE0-D3(BJ)": 4.4, "r²SCAN-D4": -0.8, "LC-ωPBE-D3(BJ)": 0.6, "ωB97M-V in C-PCM": 12.8}, "energy_without_thermal_terms_by_ωB97M-V_kJ_per_mol": -97.2, "centre": "Si2", "centre's_charge": 1.82, "centre's_neighbours": [{"atoms": "Si2–O5", "group": "O(Si), which leaves", "length_ang": 1.706, "bond_order": 0.61, "charge": -1.04, "hydrogen_bonds_accepted": 0}, {"atoms": "Si2–N1", "group": "NH₃", "length_ang": 1.945, "bond_order": 0.46, "charge": -0.76, "hydrogen_bonds_accepted": 0, "angle_from_the_leaving_atom": 88}, {"atoms": "Si2–O3", "group": "OH", "length_ang": 1.732, "bond_order": 0.59, "charge": -0.88, "hydrogen_bonds_accepted": 1, "angle_from_the_leaving_atom": 174}, {"atoms": "Si2–O4", "group": "OH₂", "length_ang": 1.924, "bond_order": 0.38, "charge": -0.68, "hydrogen_bonds_accepted": 0, "angle_from_the_leaving_atom": 88}, {"atoms": "Si2–O7", "group": "O(P)", "length_ang": 1.778, "bond_order": 0.52, "charge": -0.96, "hydrogen_bonds_accepted": 0, "angle_from_the_leaving_atom": 91}, {"atoms": "Si2–O15", "group": "OH", "length_ang": 1.772, "bond_order": 0.53, "charge": -0.79, "hydrogen_bonds_accepted": 1, "angle_from_the_leaving_atom": 94}], "other_changing_bonds": [{"atoms": "O12–H27", "length_ang": 1.149, "bond_order": 0.48}, {"atoms": "O15–H27", "length_ang": 1.269, "bond_order": 0.36}]}, {"point": "intermediate 3", "what": "an adduct", "molecules": "Si₂H₁₃PNO₈⁺ + 3 H₂O", "free_energy_at_25_C_kJ_per_mol": {"ωB97M-V": -1.2, "PBE0-D3(BJ)": 0.7, "r²SCAN-D4": -2.4, "LC-ωPBE-D3(BJ)": -5.8, "ωB97M-V in C-PCM": 6.7}, "energy_without_thermal_terms_by_ωB97M-V_kJ_per_mol": -112.5, "centre": "Si2", "centre's_charge": 1.81, "centre's_neighbours": [{"atoms": "Si2–O5", "group": "O(Si), which leaves", "length_ang": 1.692, "bond_order": 0.62, "charge": -1.03, "hydrogen_bonds_accepted": 0}, {"atoms": "Si2–N1", "group": "NH₃", "length_ang": 1.935, "bond_order": 0.47, "charge": -0.75, "hydrogen_bonds_accepted": 0, "angle_from_the_leaving_atom": 87}, {"atoms": "Si2–O3", "group": "OH", "length_ang": 1.743, "bond_order": 0.59, "charge": -0.87, "hydrogen_bonds_accepted": 1, "angle_from_the_leaving_atom": 176}, {"atoms": "Si2–O4", "group": "OH₂", "length_ang": 1.84, "bond_order": 0.45, "charge": -0.7, "hydrogen_bonds_accepted": 0, "angle_from_the_leaving_atom": 93}, {"atoms": "Si2–O7", "group": "O(P)", "length_ang": 1.763, "bond_order": 0.53, "charge": -0.97, "hydrogen_bonds_accepted": 0, "angle_from_the_leaving_atom": 91}, {"atoms": "Si2–O15", "group": "OH₂", "length_ang": 1.87, "bond_order": 0.43, "charge": -0.69, "hydrogen_bonds_accepted": 0, "angle_from_the_leaving_atom": 90}]}, {"point": "saddle 4", "what": "Between the two ends of its descents, Si2–O15 breaks and H31 moves from O4 to O14.", "unstable_mode_per_cm": "72i", "that_mode_mostly_changes": ["Si2–O15"], "free_energy_at_25_C_kJ_per_mol": {"ωB97M-V": 27.4, "PBE0-D3(BJ)": 27.9, "r²SCAN-D4": 26.4, "LC-ωPBE-D3(BJ)": 24.9, "ωB97M-V in C-PCM": 35.4}, "energy_without_thermal_terms_by_ωB97M-V_kJ_per_mol": -62.8, "centre": "Si2", "centre's_charge": 1.86, "centre's_neighbours": [{"atoms": "Si2–O5", "group": "O(Si), which leaves", "length_ang": 1.654, "bond_order": 0.69, "charge": -1.02, "hydrogen_bonds_accepted": 0}, {"atoms": "Si2–N1", "group": "NH₃", "length_ang": 1.926, "bond_order": 0.48, "charge": -0.77, "hydrogen_bonds_accepted": 0, "angle_from_the_leaving_atom": 86}, {"atoms": "Si2–O3", "group": "OH", "length_ang": 1.678, "bond_order": 0.7, "charge": -0.85, "hydrogen_bonds_accepted": 1, "angle_from_the_leaving_atom": 148}, {"atoms": "Si2–O4", "group": "OH₂", "length_ang": 1.727, "bond_order": 0.55, "charge": -0.74, "hydrogen_bonds_accepted": 0, "angle_from_the_leaving_atom": 106}, {"atoms": "Si2–O7", "group": "O(P)", "length_ang": 1.755, "bond_order": 0.54, "charge": -0.97, "hydrogen_bonds_accepted": 0, "angle_from_the_leaving_atom": 91}, {"atoms": "Si2–O15", "group": "OH₂", "length_ang": 2.847, "bond_order": 0.07, "charge": -0.78, "hydrogen_bonds_accepted": 0, "angle_from_the_leaving_atom": 76}], "other_changing_bonds": [{"atoms": "O4–H31", "length_ang": 1.094, "bond_order": 0.53}, {"atoms": "O14–H31", "length_ang": 1.355, "bond_order": 0.29}]}, {"point": "intermediate 4", "what": "an adduct", "molecules": "Si₂H₁₀PNO₇ + H₃O⁺ + 3 H₂O", "free_energy_at_25_C_kJ_per_mol": {"ωB97M-V": -26.4, "PBE0-D3(BJ)": -30.1, "r²SCAN-D4": -31.9, "LC-ωPBE-D3(BJ)": -27.4, "ωB97M-V in C-PCM": -19.5}, "energy_without_thermal_terms_by_ωB97M-V_kJ_per_mol": -135.5, "centre": "Si2", "centre's_charge": 1.86, "centre's_neighbours": [{"atoms": "Si2–O5", "group": "O(Si), which leaves", "length_ang": 1.652, "bond_order": 0.69, "charge": -1.02, "hydrogen_bonds_accepted": 0}, {"atoms": "Si2–N1", "group": "NH₃", "length_ang": 1.947, "bond_order": 0.44, "charge": -0.76, "hydrogen_bonds_accepted": 0, "angle_from_the_leaving_atom": 88}, {"atoms": "Si2–O3", "group": "OH", "length_ang": 1.665, "bond_order": 0.7, "charge": -0.89, "hydrogen_bonds_accepted": 1, "angle_from_the_leaving_atom": 120}, {"atoms": "Si2–O4", "group": "OH", "length_ang": 1.659, "bond_order": 0.73, "charge": -0.92, "hydrogen_bonds_accepted": 0, "angle_from_the_leaving_atom": 121}, {"atoms": "Si2–O11", "group": "O(P)", "length_ang": 1.816, "bond_order": 0.48, "charge": -0.97, "hydrogen_bonds_accepted": 0, "angle_from_the_leaving_atom": 90}]}, {"point": "saddle 5", "what": "Between the two ends of its descents, H25 moves from O10 to O5.", "unstable_mode_per_cm": "432i", "that_mode_mostly_changes": ["O10–H25", "O5–H25"], "free_energy_at_25_C_kJ_per_mol": {"ωB97M-V": 12.2, "PBE0-D3(BJ)": 0.6, "r²SCAN-D4": -1.9, "LC-ωPBE-D3(BJ)": 6.0, "ωB97M-V in C-PCM": 18.0}, "energy_without_thermal_terms_by_ωB97M-V_kJ_per_mol": -92.9, "centre": "Si2", "centre's_charge": 1.87, "centre's_neighbours": [{"atoms": "Si2–O5", "group": "OH(Si), which leaves", "length_ang": 1.831, "bond_order": 0.46, "charge": -0.88, "hydrogen_bonds_accepted": 0}, {"atoms": "Si2–N1", "group": "NH₃", "length_ang": 1.94, "bond_order": 0.47, "charge": -0.76, "hydrogen_bonds_accepted": 0, "angle_from_the_leaving_atom": 177}, {"atoms": "Si2–O3", "group": "OH", "length_ang": 1.645, "bond_order": 0.74, "charge": -0.9, "hydrogen_bonds_accepted": 1, "angle_from_the_leaving_atom": 94}, {"atoms": "Si2–O4", "group": "OH", "length_ang": 1.65, "bond_order": 0.74, "charge": -0.89, "hydrogen_bonds_accepted": 0, "angle_from_the_leaving_atom": 88}, {"atoms": "Si2–O11", "group": "O(P)", "length_ang": 1.685, "bond_order": 0.62, "charge": -0.98, "hydrogen_bonds_accepted": 0, "angle_from_the_leaving_atom": 90}], "other_changing_bonds": [{"atoms": "O5–H25", "length_ang": 1.145, "bond_order": 0.47}, {"atoms": "O10–H25", "length_ang": 1.275, "bond_order": 0.35}]}, {"point": "intermediate 5", "what": "an adduct", "molecules": "Si₂H₁₁PNO₇⁺ + 4 H₂O", "free_energy_at_25_C_kJ_per_mol": {"ωB97M-V": 9.6, "PBE0-D3(BJ)": 8.4, "r²SCAN-D4": 9.3, "LC-ωPBE-D3(BJ)": 9.7, "ωB97M-V in C-PCM": 13.3}, "energy_without_thermal_terms_by_ωB97M-V_kJ_per_mol": -99.6, "centre": "Si2", "centre's_charge": 1.88, "centre's_neighbours": [{"atoms": "Si2–O5", "group": "OH(Si), which leaves", "length_ang": 1.933, "bond_order": 0.38, "charge": -0.82, "hydrogen_bonds_accepted": 0}, {"atoms": "Si2–N1", "group": "NH₃", "length_ang": 1.908, "bond_order": 0.49, "charge": -0.77, "hydrogen_bonds_accepted": 0, "angle_from_the_leaving_atom": 178}, {"atoms": "Si2–O3", "group": "OH", "length_ang": 1.642, "bond_order": 0.77, "charge": -0.9, "hydrogen_bonds_accepted": 0, "angle_from_the_leaving_atom": 90}, {"atoms": "Si2–O4", "group": "OH", "length_ang": 1.632, "bond_order": 0.76, "charge": -0.91, "hydrogen_bonds_accepted": 0, "angle_from_the_leaving_atom": 86}, {"atoms": "Si2–O11", "group": "O(P)", "length_ang": 1.664, "bond_order": 0.63, "charge": -0.98, "hydrogen_bonds_accepted": 0, "angle_from_the_leaving_atom": 89}]}, {"point": "saddle 6", "what": "Between the two ends of its descents, Si2–O5 breaks.", "unstable_mode_per_cm": "132i", "that_mode_mostly_changes": ["Si2–O5"], "free_energy_at_25_C_kJ_per_mol": {"ωB97M-V": 14.9, "PBE0-D3(BJ)": 13.1, "r²SCAN-D4": 13.4, "LC-ωPBE-D3(BJ)": 17.3, "ωB97M-V in C-PCM": 16.5}, "energy_without_thermal_terms_by_ωB97M-V_kJ_per_mol": -88.0, "centre": "Si2", "centre's_charge": 1.91, "centre's_neighbours": [{"atoms": "Si2–O5", "group": "OH(Si), which leaves", "length_ang": 2.369, "bond_order": 0.17, "charge": -0.86, "hydrogen_bonds_accepted": 0}, {"atoms": "Si2–N1", "group": "NH₃", "length_ang": 1.854, "bond_order": 0.53, "charge": -0.79, "hydrogen_bonds_accepted": 0, "angle_from_the_leaving_atom": 176}, {"atoms": "Si2–O3", "group": "OH", "length_ang": 1.621, "bond_order": 0.81, "charge": -0.89, "hydrogen_bonds_accepted": 0, "angle_from_the_leaving_atom": 81}, {"atoms": "Si2–O4", "group": "OH", "length_ang": 1.61, "bond_order": 0.8, "charge": -0.91, "hydrogen_bonds_accepted": 0, "angle_from_the_leaving_atom": 82}, {"atoms": "Si2–O11", "group": "O(P)", "length_ang": 1.636, "bond_order": 0.68, "charge": -0.97, "hydrogen_bonds_accepted": 0, "angle_from_the_leaving_atom": 83}]}, {"point": "the products' complex", "molecules": "SiH₇PNO₆⁺ + SiH₄O + 4 H₂O", "free_energy_at_25_C_kJ_per_mol": {"ωB97M-V": 9.9, "PBE0-D3(BJ)": -1.1, "r²SCAN-D4": 1.6, "LC-ωPBE-D3(BJ)": 9.0, "ωB97M-V in C-PCM": 20.4}, "energy_without_thermal_terms_by_ωB97M-V_kJ_per_mol": -85.9, "centre": "Si2", "centre's_charge": 1.95, "centre's_neighbours": [{"atoms": "Si2–O5", "group": "OH(Si), which leaves", "length_ang": 4.258, "bond_order": 0, "charge": -0.9, "hydrogen_bonds_accepted": 1}, {"atoms": "Si2–N1", "group": "NH₃", "length_ang": 1.8, "bond_order": 0.58, "charge": -0.81, "hydrogen_bonds_accepted": 0}, {"atoms": "Si2–O3", "group": "OH", "length_ang": 1.61, "bond_order": 0.82, "charge": -0.89, "hydrogen_bonds_accepted": 0}, {"atoms": "Si2–O4", "group": "OH", "length_ang": 1.6, "bond_order": 0.85, "charge": -0.91, "hydrogen_bonds_accepted": 0}, {"atoms": "Si2–O11", "group": "O(P)", "length_ang": 1.631, "bond_order": 0.7, "charge": -0.97, "hydrogen_bonds_accepted": 0}]}], "barrier": {"at_25_C_kJ_per_mol": {"ωB97M-V": 43.6, "PBE0-D3(BJ)": 58.9, "r²SCAN-D4": 53.5, "LC-ωPBE-D3(BJ)": 44.7, "ωB97M-V in C-PCM": 42.9}, "range_over_the_methods_kJ_per_mol": 16.0, "that_range_as_percent_of_ωB97M-V's_barrier": 37, "by_ωB97M-V_it_runs": "from the reactants' complex to saddle 2", "its_parts_by_ωB97M-V_kJ_per_mol": {"energy_in_a_vacuum": 32.8, "the_continuum": 16.7, "zero_point_energy": -4.9, "thermal_enthalpy": 1.3, "minus_T_times_entropy": -2.3}, "the_same_rise_by_the_structures'_B3LYP-D4_kJ_per_mol": 79.3}, "rates": [{"celsius": 25, "barrier_by_ωB97M-V_kJ_per_mol": 43.6, "log10_of_the_rate_per_second_with_1_mol_per_L_of_etchant_with_its_parts_together": {"ωB97M-V": 5.2, "PBE0-D3(BJ)": 2.5, "r²SCAN-D4": 3.4, "LC-ωPBE-D3(BJ)": 5.0, "ωB97M-V in C-PCM": 5.3}}, {"celsius": 80, "barrier_by_ωB97M-V_kJ_per_mol": 55.7, "log10_of_the_rate_per_second_with_1_mol_per_L_of_etchant_with_its_parts_together": {"ωB97M-V": 4.6, "PBE0-D3(BJ)": 4.2, "r²SCAN-D4": 5.0, "LC-ωPBE-D3(BJ)": 4.7, "ωB97M-V in C-PCM": 4.5}}, {"celsius": 160, "barrier_by_ωB97M-V_kJ_per_mol": 75.6, "log10_of_the_rate_per_second_with_1_mol_per_L_of_etchant_with_its_parts_together": {"ωB97M-V": 3.8, "PBE0-D3(BJ)": 3.7, "r²SCAN-D4": 4.3, "LC-ωPBE-D3(BJ)": 3.9, "ωB97M-V in C-PCM": 3.7}}], "another_path": {"mechanism": "associative: the centre takes a new group, and the bond breaks afterwards", "points": ["the reactants' complex", {"point": "saddle 7", "what": "Between the two ends of its descents, Si2–O11 forms and H18 moves from O14 to O3.", "unstable_mode_per_cm": "103i", "that_mode_mostly_changes": ["Si2–O11"], "free_energy_at_25_C_kJ_per_mol": {"ωB97M-V": 54.9, "PBE0-D3(BJ)": 49.0, "r²SCAN-D4": 47.6, "LC-ωPBE-D3(BJ)": 51.7, "ωB97M-V in C-PCM": 62.9}, "energy_without_thermal_terms_by_ωB97M-V_kJ_per_mol": -30.5, "centre": "Si2", "centre's_charge": 1.94, "centre's_neighbours": [{"atoms": "Si2–O5", "group": "O(Si), which leaves", "length_ang": 1.598, "bond_order": 0.8, "charge": -1.0, "hydrogen_bonds_accepted": 0}, {"atoms": "Si2–N1", "group": "NH₃", "length_ang": 1.815, "bond_order": 0.57, "charge": -0.81, "hydrogen_bonds_accepted": 0, "angle_from_the_leaving_atom": 110}, {"atoms": "Si2–O3", "group": "OH₂", "length_ang": 1.689, "bond_order": 0.6, "charge": -0.76, "hydrogen_bonds_accepted": 0, "angle_from_the_leaving_atom": 101}, {"atoms": "Si2–O4", "group": "OH", "length_ang": 1.614, "bond_order": 0.83, "charge": -0.88, "hydrogen_bonds_accepted": 0, "angle_from_the_leaving_atom": 127}, {"atoms": "Si2–O11", "group": "O(P)", "length_ang": 2.464, "bond_order": 0.16, "charge": -1.04, "hydrogen_bonds_accepted": 0, "angle_from_the_leaving_atom": 80}], "other_changing_bonds": [{"atoms": "O3–H18", "length_ang": 1.064, "bond_order": 0.57}, {"atoms": "O14–H18", "length_ang": 1.417, "bond_order": 0.25}]}, {"point": "intermediate 6", "what": "an adduct", "molecules": "Si₂H₁₁PNO₇⁺ + 4 H₂O", "free_energy_at_25_C_kJ_per_mol": {"ωB97M-V": -5.2, "PBE0-D3(BJ)": -11.8, "r²SCAN-D4": -15.7, "LC-ωPBE-D3(BJ)": -8.3, "ωB97M-V in C-PCM": 2.2}, "energy_without_thermal_terms_by_ωB97M-V_kJ_per_mol": -110.6, "centre": "Si2", "centre's_charge": 1.88, "centre's_neighbours": [{"atoms": "Si2–O5", "group": "O(Si), which leaves", "length_ang": 1.639, "bond_order": 0.72, "charge": -1.02, "hydrogen_bonds_accepted": 0}, {"atoms": "Si2–N1", "group": "NH₃", "length_ang": 1.943, "bond_order": 0.46, "charge": -0.76, "hydrogen_bonds_accepted": 0, "angle_from_the_leaving_atom": 88}, {"atoms": "Si2–O3", "group": "OH₂", "length_ang": 1.717, "bond_order": 0.59, "charge": -0.75, "hydrogen_bonds_accepted": 0, "angle_from_the_leaving_atom": 118}, {"atoms": "Si2–O4", "group": "OH", "length_ang": 1.659, "bond_order": 0.73, "charge": -0.88, "hydrogen_bonds_accepted": 1, "angle_from_the_leaving_atom": 125}, {"atoms": "Si2–O11", "group": "O(P)", "length_ang": 1.765, "bond_order": 0.53, "charge": -0.97, "hydrogen_bonds_accepted": 0, "angle_from_the_leaving_atom": 92}]}, {"point": "saddle 8", "what": "Between the two ends of its descents, H31 moves from O3 to O14.", "unstable_mode_per_cm": "434i", "that_mode_mostly_changes": ["O14–H31", "O3–H31"], "free_energy_at_25_C_kJ_per_mol": {"ωB97M-V": -8.7, "PBE0-D3(BJ)": -16.1, "r²SCAN-D4": -20.7, "LC-ωPBE-D3(BJ)": -12.3, "ωB97M-V in C-PCM": -2.0}, "energy_without_thermal_terms_by_ωB97M-V_kJ_per_mol": -109.6, "note": "By ωB97M-V, with the thermal terms, it lies under a neighbouring minimum, and so is no barrier from that side.", "centre": "Si2", "centre's_charge": 1.87, "centre's_neighbours": [{"atoms": "Si2–O5", "group": "O(Si), which leaves", "length_ang": 1.641, "bond_order": 0.71, "charge": -1.02, "hydrogen_bonds_accepted": 0}, {"atoms": "Si2–N1", "group": "NH₃", "length_ang": 1.948, "bond_order": 0.45, "charge": -0.76, "hydrogen_bonds_accepted": 0, "angle_from_the_leaving_atom": 88}, {"atoms": "Si2–O3", "group": "OH₂", "length_ang": 1.702, "bond_order": 0.61, "charge": -0.78, "hydrogen_bonds_accepted": 0, "angle_from_the_leaving_atom": 118}, {"atoms": "Si2–O4", "group": "OH", "length_ang": 1.662, "bond_order": 0.72, "charge": -0.88, "hydrogen_bonds_accepted": 1, "angle_from_the_leaving_atom": 124}, {"atoms": "Si2–O11", "group": "O(P)", "length_ang": 1.774, "bond_order": 0.52, "charge": -0.97, "hydrogen_bonds_accepted": 0, "angle_from_the_leaving_atom": 91}], "other_changing_bonds": [{"atoms": "O3–H31", "length_ang": 1.163, "bond_order": 0.45}, {"atoms": "O14–H31", "length_ang": 1.256, "bond_order": 0.37}]}, "intermediate 4", "saddle 5", "intermediate 5", "saddle 6", "the products' complex"], "barrier_at_25_C_kJ_per_mol": {"ωB97M-V": 56.5, "PBE0-D3(BJ)": 64.8, "r²SCAN-D4": 62.8, "LC-ωPBE-D3(BJ)": 54.2, "ωB97M-V in C-PCM": 62.9}}, "net_reaction": {"about": "That bond's reaction with the neutral reagent, between separate molecules in the continuum with no explicit water, each at 1 mol/L but for water, which is pure. The form of N[Si](O)(O)OP(=O)(O)O that is used has NH₃(Si) and O(P) in place of the named form's NH₂(Si) and OH(P), since none was found that is clearly lower by ωB97M-V. Against eight measured equilibria, ωB97M-V's net reactions are 28 kJ/mol (109%) too favourable for the four in which HF replaces a borate's OH, and 6 (47%) off on average for the rest.", "smiles": "N[Si](O)(O)O[SiH3] + O=P(O)(O)O >> N[Si](O)(O)OP(=O)(O)O + O[SiH3]", "free_energy_at_25_C_kJ_per_mol": {"ωB97M-V": 0.4, "PBE0-D3(BJ)": -4.2, "r²SCAN-D4": -4.4, "LC-ωPBE-D3(BJ)": -3.6, "CCSD(T)": 0.9, "ωB97M-V in C-PCM": 10.0}, "energy_without_thermal_terms_by_ωB97M-V_kJ_per_mol": -13.8}, "other_saddles_or_held_points": {"about": "These are the structures' own B3LYP-D4 energies, with no thermal terms, above the reactants' complex. None is on the paths above.", "list": [{"between": ["intermediate 3", "intermediate 1"], "is_a_saddle": true, "energy_kJ_per_mol": 89.8, "changing_bonds_ang": ["Si–O 2.55", "O–H 1.40", "O–H 1.07", "O–H 1.05", "O–H 1.46"]}]}, "starts_in_the_search": 10926, "doubts": ["Some of these results are doubtful; see the notes after them."], "series": ["Si–OSiH₃, with OH or NH₂ on the centre, in which what changes is the number of NH₂ groups on the centre", "Si(NH₂)(OH)₂–OSiH₃ with each etchant"], "structures_ang": {"the separate cluster": ["N 1.015 1.491 1.122", "Si -0.299 0.729 0.376", "O -1.072 -0.232 1.466", "O -1.220 1.950 -0.220", "O 0.027 -0.289 -0.861", "Si 0.320 -1.846 -1.307", "H 1.499 2.260 0.663", "H 1.644 0.965 1.724", "H -1.303 0.148 2.327", "H -1.840 1.751 -0.938", "H -0.870 -2.689 -1.037", "H 0.619 -1.855 -2.758", "H 1.481 -2.383 -0.555"], "the reactants' complex": ["N 0.818 -1.687 1.037", "Si -0.471 -0.648 1.801", "O -1.493 -0.303 0.591", "O 0.290 0.616 2.439", "O -1.138 -1.567 2.923", "Si -2.356 -2.378 3.696", "O 2.121 0.045 -0.696", "P 2.295 1.527 -0.426", "O 3.763 1.824 0.116", "O 2.266 2.328 -1.798", "O 1.338 2.129 0.570", "O -0.139 1.847 -2.945", "O -1.320 -1.950 -1.631", "O 0.613 -0.625 -2.646", "O -1.204 2.107 -0.462", "H 0.437 -2.472 0.490", "H 1.463 -2.093 1.727", "H -1.469 0.614 0.178", "H 0.739 1.248 1.798", "H -3.629 -2.147 2.976", "H -2.019 -3.819 3.700", "H -2.445 -1.866 5.081", "H 0.243 0.282 -2.900", "H 4.478 1.408 -0.396", "H 1.418 2.227 -2.312", "H -0.536 2.281 -3.716", "H -0.714 2.037 -2.161", "H 1.395 -1.102 0.377", "H -1.567 -1.402 -0.852", "H -2.108 -1.984 -2.195", "H 1.251 -0.418 -1.865", "H -0.174 -1.178 -2.271", "H -0.326 2.319 -0.057", "H -1.817 2.799 -0.169"], "saddle 1": ["N -1.950 -1.811 -1.861", "Si -0.400 -1.657 -0.902", "O 0.335 -3.037 -1.312", "O -0.945 -1.461 0.587", "O 0.320 -0.324 -1.500", "Si 1.598 0.081 -2.521", "O -1.208 1.963 1.815", "P -0.477 2.662 0.629", "O -0.973 1.994 -0.714", "O -1.152 4.093 0.587", "O 0.997 2.695 0.780", "O 2.530 0.536 1.381", "O -3.036 0.306 1.210", "O 0.286 -0.465 2.587", "O 2.373 -1.983 0.264", "H -2.531 -2.598 -1.536", "H -2.542 -0.970 -1.798", "H 1.236 -3.114 -0.941", "H -2.465 -0.462 0.988", "H 2.706 0.594 -1.694", "H 1.090 1.130 -3.429", "H 2.002 -1.128 -3.269", "H -0.209 0.372 2.664", "H -0.504 1.164 -0.970", "H -0.744 4.725 -0.031", "H -3.577 0.022 1.964", "H 2.037 1.353 1.117", "H 3.313 0.834 1.867", "H -1.779 -1.973 -2.864", "H -2.006 1.344 1.587", "H -0.395 -1.098 1.378", "H 1.177 -0.174 2.274", "H 2.486 -1.068 0.607", "H 2.407 -2.542 1.054"], "intermediate 1": ["N -1.711 -1.667 -1.645", "Si -0.034 -1.637 -0.725", "O 0.320 -3.104 -1.377", "O -0.820 -1.450 0.699", "O 0.427 -0.253 -1.526", "Si 1.698 0.165 -2.527", "O -1.288 2.140 1.613", "P -0.533 2.684 0.370", "O -1.059 1.915 -0.905", "O -1.130 4.142 0.208", "O 0.946 2.660 0.503", "O 2.234 0.519 1.455", "O -2.901 0.225 1.226", "O 0.390 -0.859 2.993", "O 1.694 -1.611 0.130", "H -2.299 -2.457 -1.353", "H -2.262 -0.818 -1.481", "H 1.194 -3.492 -1.227", "H -2.251 -0.494 1.032", "H 2.846 0.625 -1.717", "H 1.207 1.260 -3.389", "H 2.081 -1.015 -3.334", "H -0.204 -0.284 3.500", "H -0.538 1.104 -1.146", "H -0.677 4.702 -0.447", "H -3.371 -0.051 2.029", "H 1.796 1.335 1.088", "H 3.168 0.737 1.590", "H -1.593 -1.749 -2.660", "H -1.986 1.385 1.470", "H -0.325 -1.280 1.552", "H 1.100 -0.267 2.659", "H 1.956 -0.754 0.630", "H 1.923 -2.356 0.712"], "saddle 2": ["N -1.907 0.549 -1.333", "Si -0.410 -0.430 -0.649", "O 0.588 0.162 -1.924", "O -1.480 -0.597 0.848", "O -0.920 -1.881 -1.280", "Si -0.257 -3.343 -1.622", "O -0.118 1.743 0.292", "P 0.954 2.727 -0.056", "O 1.432 2.523 -1.531", "O 0.381 4.184 0.090", "O 2.205 2.693 0.874", "O 3.343 0.424 0.600", "O -1.586 -2.930 1.983", "O -1.497 1.336 2.582", "O 0.970 -0.814 0.259", "H -2.793 0.095 -1.091", "H -1.934 1.499 -0.947", "H 0.246 0.025 -2.820", "H -1.505 -1.512 1.288", "H 0.096 -4.064 -0.373", "H 0.967 -3.191 -2.449", "H -1.262 -4.132 -2.372", "H -0.955 1.167 3.369", "H 1.152 1.584 -1.843", "H 1.024 4.913 0.016", "H -0.800 -3.472 1.801", "H 2.744 1.813 0.791", "H 3.900 0.389 -0.193", "H -1.886 0.644 -2.353", "H -1.616 -2.851 2.950", "H -1.497 0.107 1.579", "H -0.907 1.807 1.954", "H 2.528 -0.100 0.381", "H 0.800 -1.066 1.178"], "intermediate 2": ["N 2.988 0.300 -0.391", "Si 1.072 0.302 -0.055", "O 0.835 -0.804 -1.369", "O 0.992 1.688 -1.403", "O 1.332 1.539 1.090", "Si 0.352 2.361 2.116", "O -0.689 0.452 0.163", "P -2.025 -0.119 -0.353", "O -2.674 0.957 -1.314", "O -1.655 -1.374 -1.240", "O -3.011 -0.447 0.709", "O -0.052 -3.049 1.192", "O -0.902 1.511 -3.254", "O -2.260 -2.464 2.310", "O 1.272 -1.009 1.104", "H 3.491 0.752 0.378", "H 3.239 0.804 -1.247", "H 1.481 -1.518 -1.463", "H 0.912 2.588 -1.046", "H -0.399 1.452 3.019", "H -0.614 3.224 1.389", "H 1.222 3.233 2.946", "H -2.913 -3.179 2.242", "H -2.088 1.211 -2.079", "H -0.660 -1.343 -1.438", "H -1.021 2.313 -3.790", "H 0.555 -2.115 1.151", "H -0.956 -2.850 1.661", "H 3.375 -0.645 -0.480", "H -0.810 0.781 -3.890", "H 0.315 1.598 -2.136", "H -2.613 -1.723 1.745", "H 0.423 -3.705 1.731", "H 1.483 -0.724 2.006"], "saddle 3": ["N 2.956 0.278 -0.459", "Si 1.044 0.264 -0.099", "O 0.809 -0.844 -1.409", "O 0.954 1.657 -1.422", "O 1.303 1.482 1.067", "Si 0.322 2.265 2.123", "O -0.714 0.390 0.135", "P -2.050 -0.165 -0.400", "O -2.678 0.921 -1.364", "O -1.682 -1.420 -1.287", "O -3.051 -0.485 0.650", "O -0.106 -3.046 1.185", "O -0.904 1.473 -3.302", "O -2.292 -2.413 2.359", "O 1.265 -1.059 1.060", "H 3.440 0.948 0.147", "H 3.175 0.539 -1.425", "H 1.477 -1.531 -1.534", "H 0.861 2.553 -1.060", "H -0.404 1.321 3.011", "H -0.665 3.128 1.427", "H 1.188 3.129 2.964", "H -2.133 -2.013 3.228", "H -2.088 1.167 -2.130", "H -0.687 -1.393 -1.483", "H -1.026 2.275 -3.837", "H 0.548 -2.104 1.122", "H -0.971 -2.817 1.694", "H 3.389 -0.635 -0.290", "H -0.800 0.746 -3.938", "H 0.292 1.566 -2.170", "H -2.628 -1.674 1.783", "H 0.364 -3.726 1.697", "H 1.491 -0.777 1.959"], "intermediate 3": ["N 2.497 -0.499 -1.069", "Si 0.720 -0.478 -0.305", "O 0.167 -1.560 -1.555", "O 0.342 0.959 -1.390", "O 1.357 0.491 0.927", "Si 0.726 1.372 2.154", "O -0.880 -0.409 0.435", "P -2.245 -1.132 0.428", "O -3.331 -0.044 0.068", "O -2.192 -2.159 -0.771", "O -2.599 -1.779 1.718", "O -0.151 -2.455 2.817", "O -2.238 1.367 -1.950", "O 1.427 3.279 -0.991", "O 1.156 -2.014 0.667", "H 3.137 -1.053 -0.491", "H 2.898 0.443 -1.113", "H 0.246 -1.236 -2.464", "H -0.620 1.116 -1.622", "H 1.832 2.174 2.733", "H 0.164 0.510 3.225", "H -0.334 2.301 1.687", "H 0.897 3.856 -0.417", "H -3.052 0.526 -0.703", "H -1.307 -2.057 -1.260", "H -2.483 1.033 -2.830", "H 1.069 -2.840 0.160", "H -1.080 -2.239 2.552", "H 2.542 -0.889 -2.015", "H -2.458 2.313 -1.966", "H 0.765 1.859 -1.187", "H 2.294 3.227 -0.556", "H 0.069 -1.819 3.516", "H 0.666 -2.165 1.567"], "saddle 4": ["N 1.993 -0.776 -0.657", "Si 0.154 -0.542 -0.136", "O -0.288 -1.871 -1.060", "O -0.001 0.817 -1.189", "O 0.744 0.043 1.295", "Si 0.071 0.571 2.706", "O -1.487 -0.452 0.482", "P -2.912 -1.054 0.381", "O -3.771 -0.035 -0.471", "O -2.761 -2.378 -0.480", "O -3.589 -1.306 1.670", "O 3.480 1.668 0.177", "O -2.301 1.153 -2.386", "O 1.280 2.865 -0.785", "O 0.789 -2.873 1.370", "H 2.566 0.043 -0.392", "H 2.132 -0.934 -1.660", "H 0.379 -2.419 -1.496", "H -0.880 0.986 -1.658", "H 1.197 1.023 3.558", "H -0.653 -0.519 3.401", "H -0.846 1.712 2.474", "H 0.865 3.421 -0.105", "H -3.287 0.386 -1.235", "H -1.842 -2.417 -0.873", "H -2.322 0.734 -3.263", "H 0.068 -3.488 1.167", "H 3.606 1.722 1.138", "H 2.400 -1.582 -0.168", "H -2.551 2.081 -2.535", "H 0.539 1.751 -1.005", "H 2.134 2.538 -0.392", "H 4.336 1.917 -0.207", "H 0.761 -2.782 2.334"], "intermediate 4": ["N -1.319 -2.292 2.025", "Si -0.160 -0.830 1.466", "O -1.424 -0.291 0.525", "O 0.853 -1.984 0.840", "O -0.059 -0.384 3.054", "Si 0.724 0.799 3.899", "O 2.169 -0.207 -1.042", "P 1.903 0.928 -0.101", "O 3.287 1.336 0.546", "O 1.384 2.239 -0.788", "O 0.904 0.568 1.007", "O -1.619 -1.918 -1.682", "O -0.792 1.206 -3.747", "O 0.430 -0.920 -2.803", "O -1.168 1.959 -1.127", "H -0.842 -2.926 2.674", "H -1.639 -2.863 1.237", "H -1.304 0.543 0.017", "H 1.532 -1.660 0.221", "H 0.397 0.579 5.328", "H 2.193 0.708 3.721", "H 0.257 2.147 3.499", "H 1.117 -0.635 -2.100", "H 3.248 2.056 1.201", "H 0.377 2.239 -0.924", "H -0.364 -1.390 -2.328", "H -1.676 -1.395 -0.845", "H -2.157 -1.954 2.508", "H -1.520 0.968 -4.345", "H -0.261 1.858 -4.235", "H 0.037 -0.086 -3.215", "H -1.534 -2.844 -1.407", "H -1.763 2.712 -0.990", "H -1.213 1.735 -2.086"], "saddle 5": ["N 2.158 -1.777 -1.144", "Si 0.900 -0.303 -1.231", "O 1.626 0.343 0.096", "O 1.340 0.083 -2.774", "O -0.356 1.025 -1.337", "Si -0.363 2.417 -2.285", "O -1.800 -2.282 0.917", "P -1.763 -1.484 -0.342", "O -2.652 -2.260 -1.402", "O -2.213 -0.019 -0.237", "O -0.311 -1.443 -0.962", "O -0.730 -1.135 2.943", "O 1.767 -1.042 2.453", "O -1.651 1.180 2.191", "O 0.697 2.437 1.442", "H 2.101 -2.258 -0.240", "H 1.988 -2.490 -1.861", "H 1.818 -0.582 1.579", "H 2.103 -0.342 -3.191", "H 0.965 3.055 -2.189", "H -0.702 2.093 -3.686", "H -1.408 3.282 -1.695", "H 3.134 -1.476 -1.248", "H -2.753 -1.814 -2.262", "H -1.315 0.675 -0.818", "H -1.071 -0.191 2.790", "H 1.259 1.181 0.496", "H -1.151 -1.670 2.174", "H 0.539 3.282 0.995", "H 0.291 -1.122 2.770", "H -2.025 0.842 1.344", "H -2.383 1.597 2.672", "H -0.190 2.123 1.733", "H 2.150 -1.922 2.309"], "intermediate 5": ["N 0.041 0.961 -2.492", "Si 0.402 -0.481 -1.296", "O 1.382 -1.160 -2.425", "O -1.156 -0.928 -1.104", "O 0.825 -1.920 -0.077", "Si -0.308 -2.991 0.612", "O 2.563 0.895 1.757", "P 1.100 1.142 1.240", "O 0.200 0.208 2.104", "O 0.739 2.579 1.278", "O 1.092 0.593 -0.231", "O -1.077 3.075 -0.755", "O -2.851 1.055 -0.506", "O 3.167 -1.644 1.069", "O -2.325 0.490 2.097", "H 0.906 1.342 -2.888", "H -0.431 1.752 -2.019", "H 1.779 -2.017 -2.211", "H -1.859 -0.234 -0.998", "H -0.921 -3.774 -0.476", "H 0.525 -3.859 1.476", "H -1.309 -2.277 1.419", "H 2.900 -0.028 1.577", "H -0.824 0.355 2.084", "H 3.321 -2.256 1.809", "H -0.544 0.680 -3.286", "H -0.445 3.026 0.001", "H -1.282 4.013 -0.884", "H -3.728 1.208 -0.888", "H -2.331 1.891 -0.632", "H 3.929 -1.755 0.476", "H 1.745 -1.887 0.344", "H -2.623 0.710 1.178", "H -2.603 1.238 2.647"], "saddle 6": ["N 0.035 1.115 -2.606", "Si 0.341 -0.316 -1.468", "O 1.284 -1.148 -2.490", "O -1.155 -0.835 -1.173", "O 0.903 -2.142 -0.067", "Si -0.257 -3.145 0.596", "O 2.576 0.914 1.657", "P 1.106 1.129 1.164", "O 0.230 0.190 2.040", "O 0.717 2.560 1.175", "O 1.098 0.554 -0.307", "O -1.102 3.068 -0.827", "O -2.855 1.056 -0.410", "O 3.206 -1.625 1.294", "O -2.280 0.485 2.172", "H 0.906 1.489 -3.002", "H -0.423 1.906 -2.103", "H 1.618 -2.001 -2.168", "H -1.864 -0.174 -0.926", "H -0.940 -3.836 -0.518", "H 0.443 -4.131 1.455", "H -1.237 -2.399 1.414", "H 2.902 -0.034 1.569", "H -0.795 0.344 2.076", "H 3.329 -2.144 2.106", "H -0.565 0.866 -3.402", "H -0.462 3.028 -0.074", "H -1.281 4.006 -0.990", "H -3.738 1.152 -0.800", "H -2.363 1.897 -0.594", "H 4.005 -1.780 0.764", "H 1.745 -2.002 0.438", "H -2.606 0.721 1.266", "H -2.523 1.232 2.741"], "the products' complex": ["N 1.222 -2.037 -0.140", "Si 1.157 -0.416 0.640", "O 1.681 -0.733 2.129", "O 2.070 0.599 -0.194", "O -0.064 3.662 0.727", "Si 0.834 3.660 2.122", "O -2.769 -0.428 -0.181", "P -1.663 0.636 -0.134", "O -1.175 0.834 -1.624", "O -2.064 1.895 0.540", "O -0.427 -0.026 0.622", "O -0.207 -1.718 -2.566", "O 0.842 2.523 -1.553", "O -0.660 -3.735 1.135", "O -2.175 -2.704 -0.924", "H 2.175 -2.419 -0.197", "H 0.839 -1.998 -1.114", "H 0.595 3.136 -0.816", "H 1.697 1.325 -0.771", "H 1.190 2.273 2.519", "H 0.087 4.293 3.237", "H 2.063 4.431 1.830", "H 0.635 -2.737 0.373", "H -0.461 1.536 -1.739", "H -0.865 3.070 0.697", "H 0.048 -1.915 -3.480", "H 1.840 -0.021 2.770", "H -0.506 -0.787 -2.554", "H -1.491 -2.524 -1.612", "H 1.206 3.057 -2.276", "H -0.521 -4.694 1.192", "H -0.929 -3.461 2.027", "H -1.691 -3.142 -0.184", "H -2.516 -1.433 -0.498"], "saddle 7": ["N 0.774 -1.089 0.288", "Si 1.380 0.326 -0.674", "O 2.961 -0.192 -0.965", "O 1.706 1.629 0.221", "O 0.764 0.295 -2.149", "Si -0.599 0.563 -3.068", "O -1.772 -0.638 1.156", "P -1.994 0.762 0.625", "O -3.372 0.814 -0.203", "O -2.288 1.807 1.766", "O -0.847 1.272 -0.207", "O -3.563 -1.581 2.965", "O -4.050 1.035 3.522", "O 4.953 0.369 0.401", "O 3.666 -1.602 -2.886", "H 0.794 -1.952 -0.275", "H 1.373 -1.274 1.105", "H 3.798 0.062 -0.359", "H 0.907 2.092 0.529", "H -1.723 -0.263 -2.578", "H -0.946 1.998 -3.077", "H -0.229 0.131 -4.435", "H -0.218 -0.988 0.654", "H -3.426 0.154 -0.916", "H -2.996 1.534 2.443", "H -2.869 -1.320 2.306", "H -3.086 -2.052 3.666", "H 3.278 -1.296 -3.723", "H -3.978 0.051 3.412", "H -4.958 1.259 3.266", "H 4.852 0.086 1.326", "H 5.101 1.329 0.441", "H 3.238 -0.797 -1.789", "H 3.368 -2.522 -2.787"], "intermediate 6": ["N -0.002 -2.585 1.035", "Si 0.553 -0.741 0.775", "O -1.093 -0.298 0.984", "O 1.022 -1.204 -0.748", "O 1.478 -0.896 2.119", "Si 2.507 0.075 2.981", "O 0.030 3.101 -0.345", "P 1.119 2.092 -0.446", "O 1.242 1.446 -1.873", "O 2.561 2.674 -0.142", "O 1.014 0.952 0.588", "O -2.879 -1.573 -0.216", "O -1.242 -1.655 -2.384", "O -1.920 2.039 1.159", "O -0.940 0.979 -3.100", "H 0.814 -3.204 1.008", "H -0.653 -2.937 0.324", "H -1.112 0.015 -2.957", "H 1.386 -0.500 -1.315", "H 3.013 -0.749 4.103", "H 3.643 0.513 2.138", "H 1.790 1.255 3.518", "H -1.259 2.570 0.638", "H 0.357 1.296 -2.389", "H 2.785 3.487 -0.628", "H -1.878 -0.845 0.534", "H -3.666 -1.022 -0.353", "H -0.447 -2.732 1.947", "H -1.230 -2.368 -3.040", "H -0.386 -1.709 -1.905", "H -1.413 0.714 1.084", "H -2.447 -1.662 -1.104", "H -0.875 1.096 -4.060", "H -1.874 2.373 2.069"], "saddle 8": ["N -0.020 -2.585 1.033", "Si 0.540 -0.737 0.776", "O -1.082 -0.265 0.981", "O 1.017 -1.207 -0.745", "O 1.468 -0.902 2.120", "Si 2.511 0.058 2.974", "O -0.001 3.075 -0.335", "P 1.119 2.096 -0.444", "O 1.254 1.467 -1.876", "O 2.543 2.721 -0.139", "O 1.047 0.951 0.584", "O -2.901 -1.618 -0.200", "O -1.240 -1.642 -2.378", "O -1.895 2.006 1.141", "O -0.919 0.982 -3.111", "H 0.794 -3.207 1.008", "H -0.672 -2.933 0.322", "H -1.097 0.021 -2.957", "H 1.400 -0.510 -1.307", "H 3.010 -0.767 4.098", "H 3.653 0.478 2.129", "H 1.814 1.250 3.510", "H -1.232 2.545 0.610", "H 0.373 1.306 -2.395", "H 2.748 3.533 -0.635", "H -1.848 -0.824 0.578", "H -3.700 -1.085 -0.339", "H -0.467 -2.730 1.945", "H -1.216 -2.351 -3.040", "H -0.387 -1.694 -1.893", "H -1.454 0.831 1.089", "H -2.464 -1.685 -1.085", "H -0.842 1.085 -4.073", "H -1.854 2.334 2.054"]}, "notes_on_the_results": {"doubts": ["The structures' own method gives a barrier 36 kJ/mol higher, so ωB97M-V's own saddle may lie elsewhere."]}, "run_times": ["search by a learned potential (OrbMol-v2) plus a model of solvation (34 atoms): 956 s on 32 vCPUs (AMD EPYC).", "convergence of saddles, with the descents to their ends, by B3LYP-D4 in C-PCM water, in PySCF, 9 runs (34 atoms): 583 to 1,652 s each on 16 vCPUs (AMD EPYC, Intel Xeon).", "relaxation of the lowest candidates by B3LYP-D4 in C-PCM water, in PySCF, 11 runs (34 atoms): 143 to 1,562 s each on 16 vCPUs (AMD EPYC, Intel Xeon).", "vibrations by B3LYP-D4 in C-PCM water, in PySCF, 17 runs (34 atoms): 970 to 1,948 s each on 32 vCPUs (AMD EPYC).", "def2-TZVPD single points in PySCF, in four functionals in SMD water, and in ωB97M-V also in C-PCM and a vacuum, 19 runs (34 atoms): 1,097 to 1,685 s each on 8 vCPUs (AMD EPYC, Intel Xeon).", "search by a learned potential (OrbMol-v2) plus a model of solvation, 6 runs (13 to 21 atoms): 76 to 1,065 s each on 16 vCPUs (AMD EPYC, Intel Xeon).", "relaxation of the lowest candidates by B3LYP-D4 in C-PCM water, in PySCF, 3 runs (6 to 13 atoms): 17 to 188 s each on 4 vCPUs (AMD EPYC).", "vibrations by B3LYP-D4 in C-PCM water, in PySCF, 3 runs (6 to 13 atoms): 21 to 245 s each on 4 vCPUs (AMD EPYC).", "relaxation of the lowest candidates by B3LYP-D4 in C-PCM water, in PySCF, 9 runs (15 to 21 atoms): 40 to 338 s each on 8 vCPUs (AMD EPYC).", "vibrations by B3LYP-D4 in C-PCM water, in PySCF, 6 runs (15 to 21 atoms): 178 to 357 s each on 16 vCPUs (AMD EPYC, Intel Xeon).", "def2-TZVPD single points in PySCF, in four functionals in SMD water, and in ωB97M-V also in C-PCM and a vacuum, 8 runs (6 to 21 atoms): 39 to 501 s each on 4 vCPUs (AMD EPYC, Intel Xeon).", "search by a learned potential (OrbMol-v2) plus a model of solvation, 2 runs (6 to 8 atoms): 18 to 161 s each on 4 vCPUs (AMD EPYC)."]}